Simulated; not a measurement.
{"formula": "MgPdZn2Ga", "space_group": "Cmcm", "property": "optical response and colour of a metal", "method": {"name": "r²SCAN", "program": "dft", "known_error": "In our tests on 21 metals, its reflectance near 633 nm missed the measured one by 4 percentage points in the median, but by 19 to 28 in copper, TiN and AuAl₂, and in an earlier test by 38 in VN."}, "notes": ["The spectrum is that of independent particles, without local fields or spin–orbit coupling. The free electrons' damping isn't calculated, but taken as 0.1 eV. The transitions between bands are smeared by 0.1 eV, and their lifetimes, which would smooth peaks and dips, are left out.", "A reflectance is a flat surface's at normal incidence, and the colour is that of its mirror reflection in daylight. They and ε are means over polarisations. The film is free-standing and has that mean ε, and the sunlight is AM1.5G. The sphere is far smaller than the wavelength, and a value for a range is a mean over photon energy. The dip is the lowest clear local minimum from 390 to 750 nm, and its place is only rough.", "The lowest plasmon is taken as the first energy at which ε₁ rises through zero with an ε₂ under 2, or under 5 if that zero is sharp. The strongest peak of energy loss can lie far higher. Over 8 eV ε₁ often grazes zero, so the plasmon can be many eV wide, and another zero could have counted. Its energy hasn't been tested against measurement."], "values": {"unscreened_plasma_energy_of_free_electrons_eV": 6.3, "least_unscreened_plasma_energy_over_polarisations_eV": 5.76, "polarisation_of_plasmon_and_onset": "along a", "lowest_plasmon_eV": 13.67, "interband_onset_eV": null, "reflectance_percent": {"450 nm": 66, "550 nm": 68, "633 nm": 63, "650 nm": 63}, "permittivity_at_633_nm": {"ε1": -7.1, "ε2": 26}, "dip_in_reflectance": {"wavelength_nm": 660, "reflectance_percent": 63}, "interband_ε2": {"0.5 eV": 41, "0.75 eV": 37, "1 eV": 38, "1.25 eV": 36, "1.5 eV": 25, "2 eV": 26, "3 eV": 11, "5 eV": 4.9}, "plasmonic_quality_−ε1/ε2_at_633_nm": 0.27, "colour_CIELAB": {"L*": 85, "a*": -3, "b*": 1, "C*": 3}, "sunlight_absorbed_by_an_opaque_piece_percent": 30, "daylight_through_a_10_nm_film_percent": 17, "width_of_hyperbolic_range_eV": 0.0, "absorption_of_a_small_sphere_in_water_um2_per_um3": {"400 to 700 nm": 14, "700 to 1350 nm": 4.2}, "mean_interband_ε2_from_800_to_2500_nm": 35}, "structure": {"cell": {"a": 4.295, "b": 9.413, "c": 7.922}, "sites": [["Mg", "4c", 0, 0.4439, 0.25], ["Pd", "4c", 0, 0.1566, 0.25], ["Zn", "8f", 0, 0.2844, 0.5762], ["Ga", "4a", 0, 0, 0]], "relaxed_in": "r²SCAN", "starting_structure": "a calculated one from the Alexandria database"}, "ground_state": {"method": "r²SCAN", "program": "dft", "energy_above_hull_meV_per_atom": 32, "magnetic_order": "none"}, "notes_on_the_results": {"notes": ["The free electrons' plasma energy is 6.30 eV (6.6 along a, 5.8 along b and 6.5 along c). The plasmon is given for light polarised along a, where the crystal conducts best. With the transitions between bands, the lowest plasmon lies at 13.67 eV, where that polarisation's ε₁ rises through zero and ε₂, with the free electrons' part, is 0.75.", "For light polarised along a, the ε₂ of the transitions between bands is already over 1 at 0.3 eV, the lowest energy that is looked at, so no onset is given. A clear window, in which it stays under 1 just above the plasmon, is looked for only where the plasmon lies under 5 eV.", "At 633 nm, depending on the polarisation, it reflects 61% along a, 62% along b and 66% along c, a contrast of 5 points.", "The absorption of a small sphere of it in water has no strong, clear peak between 0.5 and 5 eV, but rises to 108 μm² per μm³ by 5 eV. The sphere's plasmon needs ε₁ near −3.5 and a small ε₂."]}, "run_times": {"this_property": ["r²SCAN single point with independent-particle optics (10 atoms, 400 k-points, 200-point k-mesh for the optics, 126 bands, k·p interpolation between the k-points): 2.1 min on 4 vCPUs (AMD EPYC)."]}}